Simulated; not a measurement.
{"formula": "CoPuO4(OH)2", "space_group": "P-1", "property": "relaxed structure and formation energy", "method": {"name": "r²SCAN+U (U = 2.3 eV on Co)", "program": "dft", "known_error": "On oxides and halides with a U in our tests, it missed measured formation enthalpies by 0.03 eV per atom and volumes by 1% on average."}, "notes": ["A learned potential took the relaxation's first steps, and DFT finished it. No distortion of lower symmetry was looked for, except any that an order of spins or orbitals brings, so the crystal may be unstable against one.", "The values with spin–orbit coupling rest on a further run, with no atom moved and the spins started along c. All the others leave it out. With Pa to Cm we haven't tested the coupling's effect on the formation energy against measurement, and it can differ much between functionals and between programs.", "The hull is built from a list of measured and predicted phases of these elements, in the same method. Most of those were relaxed by a learned potential and then loosely by DFT, which in a few left the potential's cell as it was.", "The energies of the metals with a U, and of O₂, F₂ and Cl₂, each have a shift that is fitted to measured formation enthalpies.", "The density takes Pu's mass number as 244.", "The formation energy leaves out zero-point energy, which matters with so much hydrogen.", "A label such as O1 counts that element's sites, in the structure's order.", "Our list of phases has no other structure of this formula, so none was compared.", "A partly filled 5f shell has several states in r²SCAN, and a calculation can end in one that is up to 0.1 eV per atom above the lowest, with another gap and another ranking of the magnetic orders.", "The moments on plutonium are the spins alone, without the orbital moment, which opposes the spin and is usually as large or larger. The real moments on plutonium, and their order, may be quite different, or they may vanish.", "Plutonium has no stable isotope, so this crystal is radioactive.", "With spin–orbit coupling a gap in r²SCAN+U is usually too narrow, so it needn't be nearer the real one than the gap without.", "r²SCAN+U can choose the wrong magnetic order, or give one to a crystal that really has none."], "caution": "Some of these results are doubtful; see the notes after them.", "structure": {"cell": {"a": 4.918, "b": 4.992, "c": 5.471, "alpha": 62.69, "beta": 89.79, "gamma": 64.8}, "sites": [["Co", "1a", 0, 0, 0], ["Pu", "1f", 0.5, 0, 0.5], ["O", "2i", 0.0664, 0.5471, 0.2275], ["O", "2i", 0.2621, 0.8555, 0.7429], ["O", "2i", 0.3781, 0.8759, 0.26], ["H", "2i", 0.1208, 0.4726, 0.7833]], "relaxed_in": "r²SCAN+U (U = 2.3 eV on Co)", "before_relaxation": {"source": "a calculated one from the Alexandria database", "space_group": "P-1", "cell": {"a": 5.004, "b": 5.148, "c": 5.327, "alpha": 62.72, "beta": 89.87, "gamma": 63.52}, "sites": [["Co", "1a", 0, 0, 0], ["Pu", "1f", 0.5, 0, 0.5], ["O", "2i", 0.094, 0.5438, 0.2248], ["O", "2i", 0.2441, 0.889, 0.7465], ["O", "2i", 0.3551, 0.8939, 0.2454], ["H", "2i", 0.1009, 0.4566, 0.791]]}}, "values": {"formation_energy_eV_per_atom": -1.639, "energy_above_hull_meV_per_atom": 110, "band_gap_eV": 1.26, "gap_is_direct": false, "least_direct_gap_eV": 1.45, "density_g_per_cm3": 6.35, "volume_Å3_per_atom": 10.49, "magnetic_order": "ferromagnetic", "kind_of_order_is_decided_in_this_method": false, "net_moment_μB_per_formula_unit": 5.0, "formation_energy_with_spin_orbit_eV_per_atom": -1.688, "band_gap_with_spin_orbit_eV": 1.09, "dimensions_of_bonding": 3, "is_polar": false, "nearest_neighbours_Å": {"O–H": 0.97, "Pu–O": 1.87, "Co–O": 1.89}, "neighbours": {"Co": "6 O (2 at 1.89, 2 at 2.02 and 2 at 2.07 Å) [CoO₆ octahedron]", "Pu": "6 O (2 at 1.87, 2 at 1.88 and 2 at 2.36 Å) [PuO₆ octahedron, uneven bonds]", "O1": "1 H at 0.97 Å, 1 Co at 1.89 Å and 1 Pu at 2.36 Å", "O2": "1 Pu at 1.87 Å and 1 Co at 2.07 Å", "O3": "1 Pu at 1.88 Å and 1 Co at 2.02 Å", "H": "1 O at 0.97 Å, facing 1 O at 2.22 Å (O–H···O 139°)"}, "shortest_distances_of_other_pairs_Å": {"Co–Pu": 3.67}, "lowest_mixture_of_other_formulas": [{"formula": "CoO(OH)", "space_group": "P2_1/m", "share_of_atoms": 0.4, "formation_energy_eV_per_atom": -1.199, "structure_is_from": "our own calculations"}, {"formula": "PuO2", "space_group": "Fm-3m", "share_of_atoms": 0.263, "formation_energy_eV_per_atom": -3.679, "structure_is_from": "the Materials Project"}, {"formula": "PuO2(O2)·4H2O", "space_group": "C2/c", "share_of_atoms": 0.212, "formation_energy_eV_per_atom": -1.429, "structure_is_by_analogy": true}, {"formula": "O2", "share_of_atoms": 0.125}], "energy_above_that_mixture_meV_per_atom": 110}, "notes_on_the_results": {"notes": ["Through its 6 O, Co shares corners with 6 Pu. Through its 6 O, Pu shares corners with 6 Co.", "The formation energy is relative to Co's fitted energy, distorted δ-Pu (not its usual form, antiferromagnetic in r²SCAN, unlike the real metal), O₂'s fitted energy and H₂ molecules.", "Occupations of the d shells' natural orbitals, out of 1 for each spin, with U = 2.3 eV on Co: Co, majority 1.00 × 3, 0.98 × 2 and minority 0.99, 0.37, 0.26, 0.18, 0.08.", "The electrons with a U may settle in several states, and this is the lowest that a search found in this cell.", "The band gap runs from the top of the valence bands at a point near k = (0.2, −0.08, 0.2) in the majority spin to the bottom of the conduction bands at the zone-boundary point k = (0.5, 0, 0) in the other. The least direct gap within one spin lies at a point near k = (0.32, 0.1, −0.1). r²SCAN puts the filled 5f levels of plutonium too high and the empty ones too low, so the real gap may be much wider than r²SCAN's, as it was by 1.5 to 2 eV in our tests of three dioxides. Here k is in the reciprocal axes of the conventional cell."]}, "run_times": {"relaxation_and_ground_state": ["The learned potential PET-OMat, first guess at the structure, which DFT may not use (10 atoms): 8 s on 4 vCPUs (AMD EPYC).", "r²SCAN+U single point, 7 runs (10 atoms): from 6 s (48 k-points, spin-polarised, light settings) to 4.5 min (100 k-points, spin-polarised) on 4 vCPUs, summing to 9.5 min.", "r²SCAN+U single point, 69 runs (spin-polarised): from 10 s (10 atoms, 252 k-points, light settings) to 4.6 min (40 atoms, 56 k-points, light settings) on 16 vCPUs, summing to 48 min.", "r²SCAN+U search for the lowest filling of the orbitals, 3 runs (10 atoms, 3×3×3 k-mesh, spin-polarised, light settings): 8 s to 3.9 min each on 4 vCPUs, summing to 5.5 min.", "r²SCAN+U relaxation, 4 runs (spin-polarised): from 74 s (10 atoms, 210 k-points, 8 steps) to 5.9 min (20 atoms, 48 k-points, 13 steps) on 16 vCPUs, summing to 10 min.", "r²SCAN+U single point with band energies, 3 runs (10 atoms, 392 k-points, spin-polarised): from 19 s (bands at 67 k-points) to 64 s (bands at 344 k-points) on 16 vCPUs, summing to 1.9 min.", "r²SCAN+U single point with band energies (10 atoms, 60 k-points, bands at 22 k-points, spin-polarised): 12 s on 4 vCPUs (AMD EPYC).", "r²SCAN+U+SOC single point with band energies, 2 runs (10 atoms, 60 k-points): 25 s (bands at 22 k-points) and 4.1 min (with a search for the band edges over many further k-points) on 16 vCPUs.", "Together these used 18 vCPU-hours."]}}